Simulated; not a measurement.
{"case": "B in place of Si at the interface of SiO₂ on Si(001), model with a dimer", "method": "The results below are calculated by density functional theory, and not measured. Each follows the name of its functional. The learned potential PET-MAD relaxed 276 starting structures. From its lowest and displacements of the best, r²SCAN in our DFT code (PAW, 500 eV, Gaussian smearing of 0.1 eV) relaxed 32 to 0.02 eV/Å on a shifted 3×3 k-mesh, and gave the listed sites' values on 6×6. The slab has a dipole correction. Its two ends are held, at the distance that PET-MAD's relaxation or else the clean cell gave, unless r²SCAN's stress across it was over 0.3 GPa and so reset that. HSE06, also in our DFT code, ran on the whole cell at r²SCAN's structures. Its value is its difference from r²SCAN on 3×3, added to r²SCAN's. Taking that on 2×2 instead moves the energies and shifts that are given by up to 0.02 eV. For 1 of HSE06's sites our DFT code warned that a state with a gap or unpaired electrons might lie lower, which wasn't pursued. For the lower density, only each region's lowest site, and any undistorted rival of a distorted one, were relaxed again by r²SCAN in a wider cell, with spin where they had it and values on 2×2. The meshes leave a change of under about 0.03 eV between the densities unresolved. A site has spin only where a moment is given. Nothing has spin–orbit coupling.", "check_against_measurements": "This method failed its check against measurements: at Si/SiO₂, r²SCAN missed six segregation energies from silicon's interior by 0.46 eV (root mean square), binding all five donors and acceptors 0.4 to 0.5 eV too weakly, and HSE06 did no better. Four energies that involve the oxide's interior put the dopant 2.5 to 4.6 eV too high there, and five potential steps missed measured changes in the band offset, mostly at unknown densities of dopant, by 1.06 eV, against 0.64 eV for guessing no change. No measurement tested the offsets themselves, which site is lowest, or any interface but SiO₂ on Si and on SiC.", "numerical_checks": "In 13 cases at insulators, r²SCAN single points in VASP came within 0.06 eV of our DFT code's for one segregation energy each and any shift, and a finer k-mesh moved those by up to 0.03 eV. A longer search found one lower site for that energy, of N by 0.18 eV, and a form of Se in Si that only a dense sheet can take.", "limits": "This is one ordered interface at 0 K, with one dopant atom in each cell. It has no steps, dislocations, vacancies, clusters or second phases, which can dominate a real sample, and nothing tests whether so much of the dopant would dissolve.", "interface": "Calculated figures here are r²SCAN's, unless another method is named. The slab has 29 Å of Si(001), at r²SCAN's lattice constant (a = 5.444 Å), under 14 Å of SiO₂. The oxide is one small network of SiO₄ tetrahedra, of about 2.2 g/cm³ on average, which stands in for the glass but repeats with the cell. The middle of its widest cage is about 2.9 Å from the nearest atom. No bond dangles, and hydrogen closes both outer faces. The cell has four Si atoms that bond both to O and to the semiconductor, with which they are counted. They lie in one plane, and of them two have one O neighbour and two have two O neighbours. One O atom bridges two of them. Two of them form a dimer. It is from 288 networks that were annealed by switching bonds under a model of springs. Of the denser ones with this bonding, the learned potential PET-MAD picked and annealed four of low energy, and r²SCAN's energies chose among those. A real interface has many local structures, and this is only one. It was relaxed in r²SCAN with its top free, and its outer atoms at both ends are held from then on. Two dozen coolings of 3 ps with PET-MAD, which began at 700 to 1900 K, all returned to it.", "definitions": "The segregation energy is that of the cell with B on the lowest site found at the interface, less that with it on the lowest found in one side's interior, both in place of Si. It is negative where the dopant prefers the interface, which reaches from about 3.9 Å under the boundary to 4.0 Å over it. The boundary is the height at which Si, below, meets SiO₂. The energies in sites count from that lowest site at the interface. Every cell is neutral and has one dopant, so in an interior too the dopants form a sheet. Its carriers can pass to the other side, 1 to 2 nm away, so that reference isn't a bulk crystal's at a set Fermi level. The shift, or potential step, is the rise that the dopant gives to the bands of SiO₂ against those of Si, from the electrostatic potential at each side's deep atoms. B was also tried in place of O or as an interstitial, with DFT only where the potential put that near the lowest. Sites that replace different atoms are compared at the chemical potentials that the crystals Si and SiO₂ set, which is the oxygen-poor limit, with silica or germania in the quartz form.", "warnings": ["Some of these results are doubtful; see the notes after them."], "dopant_density_in_1e14_per_cm2": 1.69, "segregation_energy_eV": {"from the interior of Si": {"r2SCAN": -0.21, "HSE06": -0.18}, "from the interior of SiO₂": {"r2SCAN": null, "HSE06": null}}, "potential_step_eV": {"r2SCAN": 0.64, "HSE06": 0.63}, "lowest_site_at_the_interface": {"relaxed_in": "r2SCAN", "place": "the second atomic layer of Si", "sort": "in place of Si", "height_over_the_boundary_A": -2.0, "neighbours": "4 Si at 2.04 to 2.08 Å", "replaces_atom": 5}, "partition_energy_eV": {"inside SiO₂ less inside Si": {"r2SCAN": null, "HSE06": null}}, "at_a_lower_density_in_r2SCAN": {"dopant_density_in_1e14_per_cm2": 0.42, "segregation_energy_eV": {"from the interior of Si": -0.24, "from the interior of SiO₂": null}, "potential_step_eV": 0.36, "neighbours_at_the_interface": "4 Si at 2.02 to 2.07 Å"}, "sites": [{"relaxed_in": "r2SCAN", "place": "the interior of Si", "sort": "in place of Si", "height_over_the_boundary_A": -12.8, "neighbours": "4 Si at 2.09 Å", "replaces_atom": 37, "counts_as_the_interface": false, "energy_eV": {"r2SCAN": 0.21, "HSE06": 0.18}}, {"relaxed_in": "r2SCAN", "place": "the sixth atomic layer of Si", "sort": "in place of Si", "height_over_the_boundary_A": -7.4, "neighbours": "4 Si at 2.08 to 2.09 Å", "replaces_atom": 24, "counts_as_the_interface": false, "energy_eV": {"r2SCAN": 0.22}, "raises_the_upper_ends_levels_against_the_lowers_by_eV": {"r2SCAN": 0.25}}, {"relaxed_in": "r2SCAN", "place": "the third atomic layer of Si", "sort": "in place of Si", "height_over_the_boundary_A": -3.3, "neighbours": "4 Si at 2.07 to 2.10 Å", "replaces_atom": 11, "counts_as_the_interface": true, "energy_eV": {"r2SCAN": 0.29}, "potential_step_eV": {"r2SCAN": 0.41}}, {"relaxed_in": "r2SCAN", "place": "the second atomic layer of Si", "sort": "in place of Si", "height_over_the_boundary_A": -2.0, "neighbours": "4 Si at 2.04 to 2.08 Å", "replaces_atom": 5, "counts_as_the_interface": true, "energy_eV": {"r2SCAN": 0.0, "HSE06": 0.0}, "potential_step_eV": {"r2SCAN": 0.64, "HSE06": 0.63}}, {"relaxed_in": "r2SCAN", "place": "the second atomic layer of Si", "sort": "in place of Si", "height_over_the_boundary_A": -2.0, "neighbours": "4 Si at 2.08 Å", "replaces_atom": 7, "counts_as_the_interface": true, "energy_eV": {"r2SCAN": 0.17}, "potential_step_eV": {"r2SCAN": 0.63}}, {"relaxed_in": "r2SCAN", "place": "the second atomic layer of Si", "sort": "in place of Si", "height_over_the_boundary_A": -1.9, "neighbours": "4 Si at 2.08 to 2.09 Å", "replaces_atom": 8, "counts_as_the_interface": true, "energy_eV": {"r2SCAN": 0.23}, "potential_step_eV": {"r2SCAN": 0.64}}, {"relaxed_in": "r2SCAN", "place": "the first atomic layer of Si", "sort": "in place of Si", "height_over_the_boundary_A": -0.3, "neighbours": "2 O at 1.36 to 1.37 Å and 1 Si at 2.07 Å", "replaces_atom": 3, "moved_off_that_site_A": 0.5, "moment_muB": {"r2SCAN": 0.3}, "counts_as_the_interface": true, "energy_eV": {"r2SCAN": 0.59}, "potential_step_eV": {"r2SCAN": 0.06}}, {"relaxed_in": "r2SCAN", "place": "the interior of SiO₂", "sort": "in place of Si", "height_over_the_boundary_A": 6.5, "neighbours": "4 O at 1.45 to 1.47 Å", "replaces_atom": 104, "moment_muB": {"r2SCAN": 0.5}, "counts_as_the_interface": false, "energy_eV": {"r2SCAN": 2.96}, "raises_the_upper_ends_levels_against_the_lowers_by_eV": {"r2SCAN": 2.4}}, {"relaxed_in": "r2SCAN", "place": "the interior of SiO₂", "sort": "in place of O", "height_over_the_boundary_A": 6.9, "neighbours": "1 O at 1.66 Å and 2 Si at 1.95 to 1.99 Å", "replaces_atom": 139, "moved_off_that_site_A": 1.0, "largest_move_of_another_atom_A": 0.7, "moment_muB": {"r2SCAN": 1.0}, "counts_as_the_interface": false, "energy_eV": {"r2SCAN": 2.74}, "raises_the_upper_ends_levels_against_the_lowers_by_eV": {"r2SCAN": 0.52}}], "change_in_an_electrons_potential_energy": {"about": "In r²SCAN, with the dopant on that lowest site: the median over the other atoms in slices of 4 Å, against the deep atoms of Si.", "height_over_the_boundary_A": [-29, -26, -22, -18, -14, -10, -6, -2, 2, 6, 10, 13], "eV": [-0.01, -0.01, 0.0, 0.01, 0.03, 0.1, 0.28, 0.5, 0.6, 0.64, 0.64, 0.64]}, "why_null": ["For r²SCAN's segregation energy from SiO₂, HSE06's segregation energy from SiO₂, r²SCAN's partition energy, HSE06's partition energy and the lower density's energy from SiO₂: inside SiO₂ the dopant trades charge with Si, so that its energy there is largely that of charging the slab, and depends on its depth."], "structures": {"about": "Cartesian positions in Å, both relaxed in r²SCAN. The doped one has the lowest site at the interface, and began from PET-MAD's relaxed structure. Atoms count from 1.", "cell": [[7.6995, 0.0, 0.0], [0.0, 7.6995, 0.0], [0.0, 0.0, 58.105]], "boundary_z": 36.54, "held_atoms": [81, 82, 83, 84, 85, 86, 87, 88, 89, 90, 91, 92, 93, 94, 95, 96, 98, 99, 109, 112, 116, 117, 118, 119, 120, 128, 148, 150, 154, 157], "clean": ["Si 3.830 1.263 35.809", "Si 3.922 6.500 35.862", "Si 7.615 1.590 35.903", "Si 0.097 6.150 36.073", "Si 5.727 1.867 34.569", "Si 5.851 5.806 34.713", "Si 1.895 1.874 34.628", "Si 1.983 5.842 34.683", "Si 5.769 3.874 33.346", "Si 5.833 7.651 33.209", "Si 1.900 7.689 33.209", "Si 1.948 3.868 33.367", "Si 3.854 3.864 31.965", "Si 3.865 7.675 31.903", "Si 0.016 7.686 31.830", "Si 0.014 3.861 31.989", "Si 3.871 1.935 30.589", "Si 3.849 5.754 30.554", "Si 0.018 1.961 30.566", "Si 0.008 5.734 30.543", "Si 5.786 1.942 29.212", "Si 5.777 5.752 29.196", "Si 1.948 1.938 29.214", "Si 1.933 5.751 29.187", "Si 5.779 3.843 27.824", "Si 5.786 0.001 27.861", "Si 1.934 0.001 27.857", "Si 1.942 3.838 27.823", "Si 3.860 3.843 26.462", "Si 3.860 0.000 26.494", "Si 0.009 0.000 26.492", "Si 0.010 3.842 26.474", "Si 3.859 1.914 25.115", "Si 3.860 5.779 25.120", "Si 0.007 1.916 25.118", "Si 0.010 5.775 25.125", "Si 5.783 1.917 23.755", "Si 5.785 5.775 23.761", "Si 1.932 1.917 23.757", "Si 1.933 5.776 23.761", "Si 5.782 3.848 22.401", "Si 5.784 7.695 22.393", "Si 1.931 7.696 22.394", "Si 1.932 3.848 22.402", "Si 3.857 3.848 21.040", "Si 3.857 7.696 21.035", "Si 0.007 7.696 21.033", "Si 0.007 3.848 21.040", "Si 3.856 1.923 19.677", "Si 3.856 5.771 19.675", "Si 0.006 1.924 19.676", "Si 0.006 5.770 19.675", "Si 5.780 1.924 18.315", "Si 5.780 5.772 18.315", "Si 1.931 1.924 18.315", "Si 1.931 5.772 18.314", "Si 5.779 3.848 16.953", "Si 5.779 7.698 16.955", "Si 1.930 7.698 16.955", "Si 1.930 3.848 16.953", "Si 3.854 3.848 15.593", "Si 3.854 7.698 15.594", "Si 0.004 7.698 15.594", "Si 0.004 3.848 15.593", "Si 3.853 1.923 14.232", "Si 3.853 5.774 14.233", "Si 0.003 1.923 14.233", "Si 0.003 5.774 14.233", "Si 5.778 1.924 12.872", "Si 5.778 5.774 12.872", "Si 1.928 1.924 12.872", "Si 1.928 5.774 12.872", "Si 5.777 3.849 11.512", "Si 5.777 7.699 11.512", "Si 1.927 7.699 11.512", "Si 1.927 3.849 11.512", "Si 3.851 3.850 10.153", "Si 3.851 7.699 10.153", "Si 0.002 7.699 10.153", "Si 0.002 3.850 10.153", "Si 3.850 1.925 8.796", "Si 3.850 5.775 8.796", "Si 0.000 1.925 8.796", "Si 0.000 5.775 8.796", "Si 5.775 1.925 7.435", "Si 5.775 5.775 7.435", "Si 1.925 1.925 7.435", "Si 1.925 5.775 7.435", "H 5.775 0.771 6.500", "H 5.775 3.079 6.500", "H 5.775 6.929 6.500", "H 5.775 4.621 6.500", "H 1.925 3.079 6.500", "H 1.925 0.771 6.500", "H 1.925 4.621 6.500", "H 1.925 6.929 6.500", "Si 1.109 3.950 45.165", "Si 5.437 2.076 50.558", "Si 6.949 4.697 50.034", "Si 6.083 6.039 40.873", "Si 1.454 1.525 43.105", "Si 0.910 3.079 47.998", "Si 0.794 5.236 39.064", "Si 4.507 4.910 42.997", "Si 0.337 2.248 38.774", "Si 6.511 1.343 41.305", "Si 6.026 1.675 47.496", "Si 2.618 6.668 44.415", "Si 4.145 6.074 49.707", "Si 3.233 1.539 38.738", "Si 3.758 6.263 38.941", "Si 2.687 3.305 50.398", "Si 4.495 6.831 46.813", "Si 5.667 4.126 45.659", "Si 3.756 2.657 41.415", "H 1.689 3.427 51.462", "H 5.934 0.977 51.385", "H 3.866 7.063 50.750", "H 0.195 5.395 50.906", "O 5.722 5.689 49.702", "O 1.626 0.108 43.859", "O 2.267 5.815 39.336", "O 0.057 1.557 42.300", "O 5.256 5.469 46.432", "O 1.645 3.619 46.664", "O 5.381 2.872 46.626", "O 0.824 3.659 39.358", "O 6.391 3.371 50.792", "O 7.639 1.843 47.582", "O 3.809 6.324 43.363", "O 2.680 1.639 42.053", "O 7.213 4.153 45.229", "O 4.766 4.022 44.323", "O 5.286 2.279 41.771", "O 5.909 5.144 42.211", "O 3.597 2.680 39.808", "O 7.659 0.040 36.420", "O 3.922 0.153 39.166", "O 1.478 2.738 44.167", "O 6.929 1.640 39.766", "O 3.807 1.986 37.297", "O 3.997 5.891 37.389", "O 3.793 6.695 48.260", "O 3.478 4.116 42.036", "O 7.508 5.894 40.150", "O 7.686 4.257 48.649", "O 0.274 5.459 37.543", "O 3.237 4.766 49.974", "O 4.905 5.593 39.848", "O 2.010 2.610 49.087", "O 5.631 0.280 46.811", "O 3.315 7.191 45.774", "O 7.456 2.463 37.278", "O 3.904 2.405 50.969", "O 5.945 7.550 41.372", "O 1.779 5.318 44.667", "O 5.423 1.689 48.990", "O 1.633 1.280 38.684"], "doped": ["Si 4.073 1.323 35.770", "Si 3.979 6.533 35.921", "Si 7.404 1.611 35.851", "Si 0.069 6.183 36.144", "B 5.756 1.798 34.657", "Si 5.858 5.724 34.764", "Si 1.917 1.880 34.771", "Si 2.003 5.862 34.776", "Si 5.783 3.597 33.626", "Si 5.841 7.792 33.477", "Si 1.910 7.720 33.335", "Si 1.949 3.856 33.501", "Si 3.908 3.819 32.162", "Si 3.916 7.683 32.072", "Si -0.018 7.693 32.006", "Si -0.022 3.817 32.171", "Si 3.876 1.927 30.750", "Si 3.888 5.729 30.770", "Si 0.025 1.947 30.724", "Si -0.014 5.716 30.755", "Si 5.793 1.930 29.373", "Si 5.785 5.744 29.370", "Si 1.955 1.919 29.377", "Si 1.941 5.735 29.418", "Si 5.783 3.836 27.998", "Si 5.788 -0.013 28.033", "Si 1.943 -0.031 28.051", "Si 1.948 3.838 28.018", "Si 3.860 3.838 26.645", "Si 3.861 -0.018 26.673", "Si 0.020 -0.018 26.678", "Si 0.021 3.837 26.659", "Si 3.858 1.904 25.301", "Si 3.863 5.768 25.295", "Si 0.017 1.905 25.307", "Si 0.016 5.765 25.302", "Si 5.788 1.908 23.946", "Si 5.790 5.765 23.939", "Si 1.936 1.909 23.938", "Si 1.937 5.766 23.936", "Si 5.787 3.836 22.582", "Si 5.787 7.689 22.575", "Si 1.935 7.688 22.571", "Si 1.935 3.838 22.578", "Si 3.862 3.839 21.217", "Si 3.862 7.690 21.213", "Si 0.010 7.690 21.210", "Si 0.010 3.839 21.216", "Si 3.859 1.916 19.851", "Si 3.860 5.764 19.852", "Si 0.009 1.917 19.849", "Si 0.008 5.764 19.851", "Si 5.783 1.918 18.487", "Si 5.783 5.766 18.488", "Si 1.934 1.918 18.488", "Si 1.934 5.766 18.489", "Si 5.781 3.843 17.124", "Si 5.781 7.692 17.125", "Si 1.932 7.692 17.126", "Si 1.932 3.843 17.125", "Si 3.856 3.845 15.762", "Si 3.856 7.694 15.763", "Si 0.007 7.694 15.763", "Si 0.007 3.845 15.762", "Si 3.854 1.920 14.400", "Si 3.854 5.770 14.400", "Si 0.005 1.920 14.400", "Si 0.005 5.770 14.400", "Si 5.779 1.922 13.038", "Si 5.779 5.772 13.038", "Si 1.929 1.922 13.037", "Si 1.929 5.772 13.037", "Si 5.777 3.847 11.676", "Si 5.777 7.697 11.676", "Si 1.928 7.697 11.676", "Si 1.928 3.847 11.676", "Si 3.852 3.849 10.315", "Si 3.852 7.699 10.315", "Si 0.002 7.699 10.315", "Si 0.002 3.849 10.315", "Si 3.850 1.925 8.955", "Si 3.850 5.775 8.955", "Si 0.000 1.925 8.955", "Si 0.000 5.775 8.955", "Si 5.775 1.925 7.594", "Si 5.775 5.775 7.594", "Si 1.925 1.925 7.594", "Si 1.925 5.775 7.594", "H 5.775 0.771 6.660", "H 5.775 3.079 6.660", "H 5.775 6.929 6.660", "H 5.775 4.621 6.660", "H 1.925 3.079 6.660", "H 1.925 0.771 6.660", "H 1.925 4.621 6.660", "H 1.925 6.929 6.660", "Si 1.103 3.971 45.160", "Si 5.437 2.076 50.558", "Si 6.949 4.697 50.034", "Si 6.113 6.076 40.942", "Si 1.504 1.575 43.079", "Si 0.911 3.084 47.995", "Si 0.801 5.244 39.130", "Si 4.499 4.920 43.015", "Si 0.329 2.260 38.675", "Si 6.579 1.370 41.256", "Si 6.025 1.680 47.497", "Si 2.599 6.699 44.421", "Si 4.145 6.074 49.707", "Si 3.275 1.586 38.681", "Si 3.756 6.309 39.020", "Si 2.687 3.305 50.398", "Si 4.493 6.840 46.808", "Si 5.657 4.125 45.658", "Si 3.793 2.689 41.363", "H 1.689 3.427 51.462", "H 5.934 0.977 51.385", "H 3.866 7.063 50.750", "H 0.195 5.395 50.906", "O 5.722 5.689 49.702", "O 1.637 0.157 43.847", "O 2.291 5.775 39.407", "O 0.122 1.638 42.246", "O 5.255 5.481 46.415", "O 1.639 3.629 46.658", "O 5.371 2.882 46.639", "O 0.759 3.656 39.338", "O 6.391 3.371 50.792", "O 7.638 1.849 47.578", "O 3.785 6.326 43.376", "O 2.758 1.659 42.054", "O 7.201 4.126 45.217", "O 4.740 4.012 44.331", "O 5.351 2.344 41.632", "O 5.919 5.180 42.274", "O 3.553 2.741 39.764", "O 7.546 0.072 36.405", "O 3.842 0.200 39.267", "O 1.518 2.790 44.141", "O 7.028 1.530 39.703", "O 4.042 1.948 37.306", "O 4.008 5.974 37.463", "O 3.797 6.693 48.258", "O 3.507 4.135 42.012", "O 7.545 5.895 40.244", "O 7.688 4.259 48.650", "O 0.283 5.547 37.624", "O 3.237 4.766 49.974", "O 4.936 5.664 39.903", "O 2.010 2.610 49.087", "O 5.630 0.287 46.807", "O 3.307 7.211 45.779", "O 7.330 2.503 37.231", "O 3.904 2.405 50.969", "O 6.000 7.591 41.439", "O 1.730 5.370 44.686", "O 5.423 1.689 48.990", "O 1.683 1.396 38.435"]}, "notes_on_the_results": {"warnings": ["The doped cell has a partly filled band. So its step includes the band bending in Si by any carriers that balance the dopant's charge, and isn't a change in the band offset."]}, "run_times": ["r²SCAN relaxation in our DFT code, 37 runs (158 to 159 atoms): 87 to 1,165 s each on 16 vCPUs (AMD EPYC).", "search of the dopant's sites with the learned potential PET-MAD (158 atoms): 850 s on 16 vCPUs (AMD EPYC).", "r²SCAN single point in our DFT code, 21 runs (2 to 158 atoms): 4 to 255 s each on 16 vCPUs (AMD EPYC).", "r²SCAN single point in our DFT code, 6 runs (158 to 632 atoms): 129 to 485 s each on 32 vCPUs (AMD EPYC).", "HSE06 single point in our DFT code, 6 runs (158 atoms): 99 to 267 s each on 16 vCPUs (AMD EPYC).", "r²SCAN relaxation in our DFT code, 3 runs (632 atoms): 343 to 993 s each on 60 vCPUs (Intel Xeon).", "r²SCAN band edges of a bulk crystal in our DFT code, 2 runs (2 atoms): 4 to 5 s each on 16 vCPUs (AMD EPYC).", "HSE06 band edges of a bulk crystal in our DFT code (2 atoms): 6 s on 16 vCPUs (AMD EPYC)."]}